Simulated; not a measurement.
{"formula": "C3H5NO2SZn", "space_group": "P2_12_12_1", "property": "dielectric response", "method": {"name": "r²SCAN perturbation theory for the field, and r²SCAN+rVV10 finite displacements for the vibrations, at 0 K", "program": "dft"}, "notes": ["Harmonic stretches of bonds to H lie several per cent above the real ones.", "Any group that turns in the real crystal, and would add to the static permittivity, is held here in one orientation.", "The indices and the reflectance, at normal incidence, hold well below the gap and above the vibrations, and the polarisability is by Clausius and Mossotti's relation. A single permittivity is a mean over directions, and the single index and the reflectance follow from the mean electronic permittivity. The principal indices are listed lowest first, and the birefringence is their spread.", "Tensors have x along a and y in the plane of a and b, and a Born tensor is that of the atom at its site's listed position, with a row for each direction of the field. An element's sites are numbered in the structure's order.", "The listed frequencies are harmonic, at Γ and transverse, with each degenerate set given once. Stability away from Γ wasn't calculated.", "The static permittivity is for a cell that keeps its shape, so it leaves out any part from a piezoelectric strain.", "The remaining notes are on the crystal's structure and ground state.", "The gap in r²SCAN+rVV10 is typically 20 to 30% too narrow, by our tests."], "structure": {"cell": {"a": 5.931, "b": 8.739, "c": 9.35}, "sites": [["N", "4a", 0.1788, 0.2069, 0.24], ["H", "4a", 0.0204, 0.2256, 0.2774], ["H", "4a", 0.1342, 0.3672, 0.7242], ["H", "4a", 0.1936, 0.1933, 0.6341], ["H", "4a", 0.162, 0.8231, 0.9396], ["H", "4a", 0.1891, 0.0916, 0.2251], ["Zn", "4a", 0.2295, 0.3221, 0.0505], ["C", "4a", 0.0815, 0.2487, 0.7105], ["C", "4a", 0.1582, 0.7439, 0.8486], ["C", "4a", 0.2277, 0.5861, 0.9028], ["O", "4a", 0.0966, 0.5228, 0.9941], ["O", "4a", 0.094, 0.4706, 0.358], ["S", "4a", 0.1083, 0.1454, 0.88]], "relaxed_in": "r²SCAN+rVV10", "starting_structure": "a measured one from the Crystallography Open Database"}, "values": {"static_permittivity": 5.5, "electronic_permittivity": 3.19, "ionic_permittivity": 2.31, "refractive_index": 1.79, "principal_refractive_indices": [1.765, 1.785, 1.809], "birefringence": 0.044, "reflectance_below_the_gap": 0.08, "electronic_polarisability_Å3_per_formula_unit": 12.2, "static_permittivity_tensor": [[6.02, 0, 0], [0, 4.53, 0], [0, 0, 5.97]], "electronic_permittivity_tensor": [[3.19, 0, 0], [0, 3.11, 0], [0, 0, 3.27]], "born_charges_e": [{"site": "N", "mean": -0.85, "tensor": [[-0.88, -0.22, -0.13], [-0.06, -0.71, -0.04], [-0.13, -0.02, -0.95]]}, {"site": "H1", "mean": 0.32, "tensor": [[0.37, -0.05, 0.11], [-0.02, 0.33, 0], [0.02, 0.03, 0.27]]}, {"site": "H2", "mean": 0.03, "tensor": [[0.07, -0.03, -0.02], [-0.06, 0.02, 0.05], [-0.03, 0.06, -0.01]]}, {"site": "H3", "mean": 0.03, "tensor": [[0.05, 0.04, 0.08], [0.03, 0.1, 0.01], [0.02, 0.06, -0.06]]}, {"site": "H4", "mean": 0.01, "tensor": [[0.05, -0.04, 0.03], [-0.07, 0.14, -0.02], [-0.01, -0.04, -0.14]]}, {"site": "H5", "mean": 0.38, "tensor": [[0.38, 0.04, 0.11], [0.01, 0.44, -0.04], [0.06, -0.1, 0.32]]}, {"site": "Zn", "mean": 1.86, "tensor": [[1.86, 0.32, 0.51], [0.01, 1.78, -0.04], [0.39, -0.15, 1.94]]}, {"site": "C1", "mean": 0.08, "tensor": [[-0.06, -0.1, 0.11], [0.03, -0.08, -0.19], [0.16, -0.3, 0.39]]}, {"site": "C2", "mean": 0.18, "tensor": [[0.4, 0.27, -0.16], [0.26, -0.06, -0.02], [-0.26, -0.11, 0.2]]}, {"site": "C3", "mean": 1.49, "tensor": [[1.67, -0.4, -0.71], [-0.04, 1.51, -0.73], [-0.82, -0.74, 1.28]]}, {"site": "O1", "mean": -1.44, "tensor": [[-1.29, -0.22, 0.41], [-0.11, -1.62, 0.55], [0.4, 0.62, -1.42]]}, {"site": "O2", "mean": -1.3, "tensor": [[-1.65, 0.52, -0.27], [0.15, -1.19, -0.18], [-0.39, -0.13, -1.05]]}, {"site": "S", "mean": -0.8, "tensor": [[-0.98, -0.07, -0.09], [-0.14, -0.65, -0.28], [-0.06, -0.2, -0.78]]}], "infrared_active_frequencies_cm-1": [51, 59, 62, 73, 77, 82, 87, 93, 96, 107, 109, 112, 121, 125, 136, 164, 166, 168, 199, 208, 210, 231, 242, 252, 253, 268, 270, 291, 292, 297, 318, 319, 326, 341, 345, 365, 410, 412, 422, 494, 507, 507, 577, 580, 583, 603, 604, 606, 641, 641, 643, 688, 688, 696, 812, 816, 817, 873, 874, 874, 918, 922, 922, 981, 990, 990, 1084, 1085, 1085, 1102, 1103, 1106, 1177, 1193, 1196, 1196, 1200, 1204, 1269, 1275, 1279, 1318, 1319, 1324, 1330, 1332, 1336, 1417, 1417, 1420, 1454, 1455, 1459, 1555, 1563, 1574, 1635, 1641, 1657, 3006, 3006, 3006, 3065, 3066, 3066, 3125, 3125, 3125, 3457, 3457, 3458, 3536, 3537, 3537], "permittivity_that_each_adds": [0.07, 0.11, 0.0, 0.19, 0.33, 0.0, 0.1, 0.09, 0.02, 0.05, 0.03, 0.06, 0.15, 0.09, 0.04, 0.08, 0.02, 0.1, 0.05, 0.09, 0.1, 0.01, 0.01, 0.02, 0.04, 0.01, 0.01, 0.03, 0.02, 0.06, 0.0, 0.02, 0.01, 0.01, 0.02, 0.01, 0.0, 0.01, 0.0, 0.0, 0.01, 0.0, 0.01, 0.0, 0.0, 0.01, 0.0, 0.0, 0.01, 0.01, 0.0, 0.0, 0.0, 0.0, 0.0, 0.01, 0.0, 0.0, 0.0, 0.01, 0.0, 0.0, 0.0, 0.0, 0.0, 0.0, 0.0, 0.0, 0.0, 0.02, 0.0, 0.01, 0.0, 0.0, 0.0, 0.0, 0.0, 0.0, 0.0, 0.0, 0.0, 0.0, 0.0, 0.0, 0.0, 0.01, 0.0, 0.01, 0.01, 0.0, 0.0, 0.0, 0.0, 0.03, 0.01, 0.01, 0.0, 0.0, 0.01, 0.0, 0.0, 0.0, 0.0, 0.0, 0.0, 0.0, 0.0, 0.0, 0.0, 0.0, 0.0, 0.0, 0.0, 0.0], "other_optical_frequencies_cm-1": [45, 58, 77, 100, 122, 138, 170, 184, 224, 258, 278, 321, 365, 407, 505, 581, 599, 637, 694, 817, 872, 925, 979, 1086, 1095, 1177, 1207, 1276, 1322, 1327, 1419, 1454, 1574, 1612, 3006, 3065, 3125, 3457, 3536], "highest_polar_longitudinal_frequency_cm-1": 3539}, "ground_state": {"method": "r²SCAN+rVV10", "program": "dft", "energy_above_hull_meV_per_atom": 161, "magnetic_order": "none"}, "notes_on_the_results": {"notes": ["Of the 2.31 that the ions add to the mean permittivity, 0.33 comes from the vibration at 77 cm⁻¹ (kinetic energy 56% O, 16% C and 10% H) and 0.19 from that at 73 cm⁻¹ (48% Zn and 33% O). The lowest vibration that adds 0.1 or more is at 59 cm⁻¹ (25% N, 24% C, 18% H, 14% O and 12% S), and adds 0.11. The polar vibrations' mean frequency, weighted by what each adds and taken over inverse squares, is 107 cm⁻¹. That leaves out those under 59 cm⁻¹, which together add only 0.07.", "The lowest optical vibration's kinetic energy is 70% Zn and 14% S, and the highest one's 92% H."], "on_the_method": {"known_error": "In our tests against measurements, in r²SCAN, electronic permittivities of main-group and closed-shell compounds were typically 4% too high (65 crystals), and static ones under 20 were 4% off (85, mostly measured at room temperature), but no tested crystal was molecular or hydrogen-bonded."}}, "run_times": {"this_property": ["r²SCAN+rVV10 finite-difference Γ-point phonons with their ground state (52 atoms, 24 k-points): 8.6 min on 16 vCPUs (Intel Xeon).", "r²SCAN DFPT permittivity and Born charges with their ground state (52 atoms, 24 k-points, further k-points of its own for the field's response): 34 s on 16 vCPUs (Intel Xeon).", "Together these used 2.4 vCPU-hours."]}}